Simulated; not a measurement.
{"formula": "Ba2SrBi2", "space_group": "P-3m1", "property": "band gap", "method": {"name": "HSE06, without phonons or spin–orbit coupling, but for the values that name the coupling", "program": "dft", "known_error": "In our tests on 56 compounds of Tl, Pb or Bi, HSE06 without spin–orbit coupling missed the measured gap by 0.5 eV on average, and was usually too wide."}, "notes": ["The change that spin–orbit coupling makes to the gap is from HSE06 made self-consistent with it.", "In our tests on 16 gaps under 4 eV, HSE06 with the coupling was 0.2 eV narrower than measured on average, and it can be 1 eV narrower in an ionic crystal.", "The remaining notes are on the crystal's structure and ground state.", "The ground state's two gaps alone don't show whether spin–orbit coupling has inverted the bands."], "caution": "Some of these results are doubtful; see the notes after them.", "structure": {"cell": {"a": 5.858, "c": 7.435}, "sites": [["Ba", "2d", "1/3", "2/3", 0.3042], ["Sr", "1a", 0, 0, 0], ["Bi", "2d", "1/3", "2/3", 0.796]], "relaxed_in": "r²SCAN+rVV10", "starting_structure": "a guess, made by putting other elements into another crystal's structure, and relaxing or resizing it with learned potentials"}, "values": {"band_gap_eV": 0.54, "gap_type": "direct", "valence_top_at": "Γ", "conduction_bottom_at": "Γ", "least_direct_gap_eV": 0.54, "band_gap_with_spin_orbit_eV": 0.36, "least_direct_gap_with_spin_orbit_eV": 0.36}, "ground_state": {"method": "r²SCAN+rVV10", "program": "dft", "energy_above_hull_meV_per_atom": 49, "band_gap_eV": 0.49, "band_gap_with_spin_orbit_eV": 0.34, "magnetic_order": "none"}, "notes_on_the_results": {"notes": ["In so narrow a gap the coupling may have inverted the bands, which this calculation doesn't check.", "The remaining notes are on the crystal's structure and ground state.", "Another structure of this formula, one from Alexandria in space group Cmc2_1, lies 14 meV per atom below the crystal."]}, "run_times": {"this_property": ["HSE06 single point with band energies (5 atoms, 100 k-points, bands at 1 k-point): 16 s on 16 vCPUs (AMD EPYC).", "HSE06 single point (5 atoms, 72 k-points): 10 s on 16 vCPUs (AMD EPYC).", "HSE06+SOC single point (5 atoms, 72 k-points): 54 s on 16 vCPUs (AMD EPYC).", "Together these used 21 vCPU-minutes."]}}